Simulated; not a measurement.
{"formula": "WRhIr", "space_group": "P2_1/m", "property": "orbital make-up of the electronic states", "method": {"name": "r²SCAN, with Löwdin's projections of the states", "program": "our DFT code", "known_error": "In our tests on 61 crystals, our DFT code and VASP agreed within 0.05 eV on a centre and 1 point on a share nine times in ten, but another choice of orbitals often changes a share by 10 to 60% of itself, and typically moves a centre by 0.1 eV, or by 0.3 for an early metal's d and 0.7 for a metal's p."}, "notes": ["Our DFT code projects the states on free atoms' orbitals, made orthogonal by Löwdin's method, and our own script averages over energy, so counts and shares are approximate.", "A shell's centre is the mean energy of the middle 80% of its filled states, over all its element's atoms, and its marks are the means around their 10% and 90% points. Its count includes its share of the bonds, so a formally empty shell has one too.", "Energies are from the Fermi level, and states are counted down to −12 eV, or −17 for W 5d. A shell may have gaps between its marks, so its centre is a mean and needn't be a level. Weight in a distant band can pull a mark far out, and the centre too.", "Densities of states are of both spins, and are converged to about 5%, except beside narrow peaks and in dips. Those at the Fermi level are averaged over about 0.1 eV, so beside a steep edge they take in its tail.", "The rest of the states lies in shells that aren't named, such as most elements' outer s, or in no orbital, as between the atoms. Most metals' empty p shells aren't projected on, so their neighbours' counts and shares take in part of that weight.", "These states are calculated without spin–orbit coupling, which would split Ir 5d and W 5d."], "values": {"filled_shells": {"W 5d": {"electrons_per_atom": 4.9, "centre_eV": -3.1, "lower_mark_eV": -6.1, "upper_mark_eV": -0.7}, "Rh 4d": {"electrons_per_atom": 8.2, "centre_eV": -3.3, "lower_mark_eV": -5.9, "upper_mark_eV": -1.0}, "Ir 5d": {"electrons_per_atom": 7.8, "centre_eV": -3.76, "lower_mark_eV": -6.2, "upper_mark_eV": -1.1}}, "states_at_the_fermi_level_per_eV_per_atom": 0.6, "mean_states_per_eV_per_atom_in_ranges_from_the_fermi_level": {"−1.5 to 0 eV": 0.96, "−0.3 to 0 eV": 0.53, "0 to 0.3 eV": 0.78, "0 to 1.5 eV": 0.6}, "shares_at_the_fermi_level_percent": {"Rh 4d": 32, "W 5d": 30, "Ir 5d": 28, "the rest": 10}, "states_at_the_fermi_level_per_eV_per_atom_of_its_element": {"W 5d": 0.53, "Rh 4d": 0.58, "Ir 5d": 0.5}}, "structure": {"cell": {"a": 4.772, "b": 4.353, "c": 4.794, "beta": 119.45}, "sites": [["W", "2e", 0.1718, 0.25, 0.1773], ["Rh", "2e", 0.4916, 0.25, 0.8353], ["Ir", "2e", 0.8308, 0.25, 0.4955]], "relaxed_in": "r²SCAN", "starting_structure": "a calculated one from the Alexandria database"}, "ground_state": {"method": "r²SCAN", "program": "our DFT code", "energy_above_hull_meV_per_atom": 41, "magnetic_order": "none"}, "notes_on_the_results": {"notes": ["Within 1.5 eV of the Fermi level the density of states, per eV and atom and averaged over about 0.1 eV, is highest (1.38) at −1.20 eV. Within 1.5 eV of the Fermi level it is lowest (0.41) at +0.95 eV."]}, "run_times": {"this_property": ["Our DFT code, r²SCAN single point with density of states (6 atoms, 648 k-points, 3,840-point k-mesh for the density of states): 52 s on 16 vCPUs (Intel Xeon)."]}}